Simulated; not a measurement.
{"formula": "LaY2Fe", "space_group": "Pnma", "property": "Bader charges", "method": {"name": "r²SCAN, with Bader's analysis of the density", "program": "our DFT code", "known_error": "In our tests on over 100 crystals, our DFT code's and VASP's mean charges of an element differed by 0.01 e in the median, and by about 0.3 e at most, in perchlorates, where our DFT code's match a calculation with all the electrons."}, "notes": ["A Bader charge is not an oxidation state: in a salt it's usually smaller, and in an alloy it also counts how the atoms share the space.", "Our own script averages the atoms' charges, and gives any maximum of the density on a bond between two like atoms of a non-metal or metalloid to those atoms.", "Electrons between the atoms, as in an electride, count as an atom's unless the density has a maximum there.", "The remaining notes are on the crystal's structure and ground state.", "r²SCAN puts the magnetic metals Cr, Fe and Co too low in energy beside many of their compounds, so one that has been made can seem unstable, most of all where that element is among its competing phases.", "r²SCAN can give a metal moments that are too large, or that the real one lacks, and can choose the wrong order."], "caution": "The crystal's structure or ground state is in some doubt; see the notes after the results.", "values": {"mean_charges_e": {"La": 0.47, "Y": 0.9, "Fe": -2.25}, "mean_basin_volumes_Å3": {"La": 30.3, "Y": 24.5, "Fe": 32.6}, "electrons_outside_the_atoms_per_formula_unit": 0.03}, "structure": {"cell": {"a": 7.14, "b": 9.489, "c": 6.619}, "sites": [["La", "4c", 0.0673, 0.25, 0.1217], ["Y", "8d", 0.166, 0.0648, 0.6698], ["Fe", "4c", 0.373, 0.25, 0.9718]], "relaxed_in": "r²SCAN", "starting_structure": "a guess, made by putting other elements into a known structure and scaling its cell"}, "ground_state": {"method": "r²SCAN", "program": "our DFT code", "energy_above_hull_meV_per_atom": 137, "magnetic_order": "antiferromagnetic"}, "notes_on_the_results": {"notes": ["The density has maxima away from the nuclei, whose 0.03 electrons per formula unit belong to no atom.", "The remaining notes are on the crystal's structure and ground state.", "In its magnetic order, a distortion shifts atoms by up to 0.01 Å, which is averaged out in the structure that is given."]}, "run_times": {"this_property": ["Our DFT code, r²SCAN single point with Bader charges (32 atoms, 108 k-points, spin-polarised): 4.2 min on 16 vCPUs (AMD EPYC)."]}}